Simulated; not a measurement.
{"formula": "Cu", "space_group": "Fm-3m", "property": "orbital make-up of the electronic states", "method": {"name": "r²SCAN, with Löwdin's projections of the states", "program": "our DFT code", "known_error": "In our tests on 61 crystals, our DFT code and VASP agreed within 0.05 eV on a centre and 1 point on a share nine times in ten, but another choice of orbitals often changes a share by 10 to 60% of itself, and typically moves a centre by 0.1 eV, or by 0.3 for an early metal's d and 0.7 for a metal's p."}, "notes": ["Our DFT code projects the states on free atoms' orbitals, made orthogonal by Löwdin's method, and our own script averages over energy, so counts and shares are approximate.", "A shell's centre is the mean energy of the middle 80% of its filled states, over all its element's atoms, and its marks are the means around their 10% and 90% points. Its count includes its share of the bonds, so a formally empty shell has one too.", "Energies are from the Fermi level, and states are counted down to −12 eV. A shell may have gaps between its marks, so its centre is a mean and needn't be a level. Weight in a distant band can pull a mark far out, and the centre too.", "Densities of states are of both spins, and are converged to about 5%, except beside narrow peaks and in dips. Those at the Fermi level are averaged over about 0.1 eV, so beside a steep edge they take in its tail."], "caution": "Some of these results are doubtful; see the notes after them.", "structure": {"cell": {"a": 3.577}, "sites": [["Cu", "4a", 0, 0, 0]], "relaxed_in": "r²SCAN", "starting_structure": "a measured one from the Crystallography Open Database"}, "values": {"filled_shells": {"Cu 3d": {"electrons_per_atom": 9.8, "centre_eV": -3.04, "lower_mark_eV": -4.7, "upper_mark_eV": -1.8}}, "states_at_the_fermi_level_per_eV_per_atom": 0.28, "mean_states_per_eV_per_atom_in_ranges_from_the_fermi_level": {"−1.5 to 0 eV": 0.33, "−0.3 to 0 eV": 0.29, "0 to 0.3 eV": 0.28, "0 to 1.5 eV": 0.26}, "shares_at_the_fermi_level_percent": {"Cu 3d": 34, "the rest": 66}, "states_at_the_fermi_level_per_eV_per_atom_of_its_element": {"Cu 3d": 0.097}}, "ground_state": {"method": "r²SCAN", "program": "our DFT code", "energy_above_hull_meV_per_atom": 0, "magnetic_order": "none"}, "notes_on_the_results": {"notes": ["Within 1.5 eV of the Fermi level the density of states, per eV and atom and averaged over about 0.1 eV, is highest (0.57) at the lower end of that range. Within 1.5 eV of the Fermi level it is lowest (0.25) at +1.35 eV.", "The rest of the states lies in shells that aren't named, such as most elements' outer s, or in no orbital, as between the atoms. At the Fermi level it is so large that the named shells are a poor description. Most metals' empty p shells aren't projected on, so their neighbours' counts and shares take in part of that weight.", "The remaining notes are on the crystal's structure and ground state.", "Learned potentials relaxed some other structures of this formula and put them higher, and DFT didn't calculate them, so one may still be lower."]}, "run_times": {"this_property": ["Our DFT code, r²SCAN single point with density of states (1 atom, 17×17×17 k-mesh, 31×31×31 k-mesh for the density of states): 3 s on 4 vCPUs (AMD EPYC)."]}}